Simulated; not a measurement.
{"film": "amorphous In–Ga–Zn oxide (In:Ga:Zn = 2:1:1)", "defect": "an oxygen vacancy", "method": "Plane-wave PAW DFT in VASP 6.6.1, with the potentials In_d, Ga_d_GW, Zn, O and H, at 450 eV, in a periodic amorphous cell of about 72 metal atoms, made self-consistent at the one k-point (¼, ¼, ¼). Each run begins with a rough one in PBEsol, which in a charged cell gives a BRMIX warning, as it starts from neutral atoms. Every run is a single point at a structure that r²SCAN relaxed in our DFT code, in a cell that a learned potential had quenched. A defect's structure is a minimum from a search about one site. It needn't be the lowest there, nor its charge the stable one. The cell has one defect for about 100 O, and a uniform background cancels any charge. Its O are matched to the perfect film's by the least movement, which also names any vacant site, and a distance from the defect is from the nearest of that site and its H. r²SCAN and LAK are meta-GGAs, and HSE06 is a screened hybrid. A quadrupole coupling, as NMR sees it, is C_Q = eQV_zz/h, where V_zz is the largest principal value in size of the electric field gradient at the nucleus, with the atoms at rest and no spin. η is that tensor's asymmetry, from 0 to 1, and near 1 the sign of C_Q means little. Q is 2.85783 for ²H, −25.58 for ¹⁷O, 772 for ¹¹⁵In, 107 for ⁷¹Ga and 122 for ⁶⁷Zn, in mb (Pyykkö, Mol. Phys. 116, 1328, 2018), the last good to 8%. The cores are frozen, so their polarisation is left out. The atoms described are any H, any hydroxyl's O, the nearest metal to any H on metal and, where electrons are trapped, the nearby metal or pair of metals whose spheres gain most s electrons in r²SCAN. Beside an H, those must also match the metals that hold the electrons in our DFT code. If that leaves no O or no metal, the most changed one is added, which is that within 4 Å whose 1s level the defect moves most, up or down. In, Ga and Zn count as bonded to O within 2.65, 2.35 and 2.5 Å, and to H within 2.45, 2.2 and 2.25, and H to O within 1.3.", "film's_making": "The film is modelled by 8 cubic, periodic and stoichiometric cells of 171 atoms, with no surface and no hydrogen of their own. A learned potential cooled each from a melt, at 10 K/ps from 1,900 to 700 K, at no pressure. r²SCAN relaxed the cells to zero pressure, though a cube keeps a shear stress of about 1 GPa, and aged them: it put a vacancy (neutral, and +2) or a proton at each O, or a hydride beside each metal atom, relaxed, undid that and relaxed again, and kept any form that was over 0.04 eV lower with no O–O or metal–metal bond. A wider search can still find lower ones. A sputtered or ALD film isn't made so, and its structure may differ.", "known_errors": "Against PySCF's r²SCAN with all electrons in 11 small molecules, the gradients at In, Ga and Zn were on average 10 to 12% too small with the usual potentials, and 2 to 4% with semicore ones, which free the next s and p shells. With either they were about 4% too small at O, and 3% too large at H. In four cells of amorphous InGaZnO₄, semicore potentials raised In's by 10%, Ga's by 9% and Zn's by 4%. No value here is corrected for that. In five defects' cells with the usual potentials, a cutoff of 600 eV or four k-points moved an element's in r²SCAN by under 1% on average. No larger cell was tried, and no second code has repeated a film.", "lab_check": "Against seven measured couplings of Zn, Ga and O in crystalline oxides and hydroxides, r²SCAN's median miss was 20%, which misses our bar of 15%, LAK's 20% and HSE06's 18%. r²SCAN's were 20 to 26% too small at three Ga, 43% at the one Zn, and up to 17% too large at three O. With semicore potentials, which we tried afterwards, its median miss was 18%. We found none at In or H, or in a film.", "series": "Quadrupole couplings: oxygen vacancies in amorphous In–Ga–Zn oxide (In:Ga:Zn = 2:1:1)", "cell": {"name": "cell 7, site 111", "atoms_with_no_defect": "In36 Ga18 Zn18 O99", "side_Å": 13.11, "film's_density_g/cm³": 6.1}, "charge": "+2", "metals_about_the_vacant_site_in_the_perfect_film": "In2Ga2", "atoms_within_4_Å_of_the_defect_or_described_below,_by_their_numbers_in_this_cell,_xyz_in_Å": "the vacant site: 0.00 0.00 0.00; O 155: 0.23 0.25 1.74; O 83: -1.70 1.04 -0.98; In 13: -0.07 0.57 -2.16; In 23: -2.35 -0.77 -0.08; Ga 36: 2.28 -0.97 -0.29; Ga 53: -1.00 1.57 1.77; O 140: 1.21 -2.29 0.40; O 169: -1.18 -1.48 -1.83; O 85: 1.66 -0.64 -2.02; In 24: 0.09 -1.96 2.24; O 88: 2.91 0.53 0.58; O 100: 1.15 2.22 -1.69; O 111: -1.59 -2.45 0.89; O 164: -2.61 0.67 1.52; Zn 61: -0.42 -3.00 -0.72; Zn 70: 2.12 0.41 2.41; O 107: -1.12 3.20 0.84; Zn 69: 0.31 3.52 -0.47", "about_this_form": ["A wider search in r²SCAN has since found a lower form at this site and charge.", "The film doesn't go back once this defect is undone, so its changes include a lasting rearrangement."], "nuclei": [{"nucleus": "¹⁷O of atom 83", "is": "the most changed O within 4 Å", "neighbours_(and_how_many_O_each_metal_has)": "In at 2.05 Å (4 O), In at 2.07 Å (5 O), In at 2.12 Å (5 O)", "from_the_defect_Å": 2.22, "in_the_perfect_film": "In at 2.01 Å (4 O), In at 2.11 Å (6 O), In at 2.13 Å (6 O)", "moved_from_there_Å": 0.77, "in_the_perfect_film_in_r²SCAN": {"C_Q_MHz": 4.77, "η": 0.4}, "C_Q_MHz": {"r²SCAN": 5.08, "LAK": 4.71, "HSE06": 5.37}, "η": {"r²SCAN": 0.54, "LAK": 0.54, "HSE06": 0.55}}, {"nucleus": "¹¹⁵In of atom 23", "is": "the most changed metal within 4 Å", "neighbours": "O at 2.08, 2.09, 2.12, 2.17 and 2.22 Å; nearest metal Zn at 3.02 Å", "from_the_defect_Å": 2.47, "in_the_perfect_film": "O at 2.11, 2.11, 2.13, 2.17, 2.18 and 2.43 Å; nearest metal Zn at 2.91 Å", "moved_from_there_Å": 0.23, "in_the_perfect_film_in_r²SCAN": {"C_Q_MHz": -138, "η": 0.29}, "C_Q_MHz": {"r²SCAN": -165, "LAK": -163, "HSE06": -173}, "η": {"r²SCAN": 0.15, "LAK": 0.15, "HSE06": 0.18}}], "other_atoms_within_4_Å": {"columns": "the atom (and its neighbours), its distance from the defect in Å, C_Q in MHz in the perfect film in r²SCAN, the same here in r²SCAN, LAK and HSE06, and η here in r²SCAN", "rows": ["O 155 (InGaZn, was Ga2Zn) 1.77 3.70 -4.64 -4.39 -4.86 0.71", "In 13 (5 O, was 6 O) 2.23 169 258 255 269 0.10", "Ga 36 (4 O, was 5 O) 2.50 -17.1 -17.5 -17.6 -18.5 0.98", "Ga 53 (4 O) 2.57 -13.2 22.9 23.0 23.8 0.83", "O 140 (InGaZn2) 2.62 -2.63 -3.13 -3.02 -3.21 0.38", "O 169 (In2GaZn) 2.63 -4.56 -3.60 -3.44 -3.71 0.51", "O 85 (In2Ga, was In3Ga) 2.69 -2.52 3.41 3.18 3.59 0.55", "In 24 (6 O, was 5 O) 2.98 179 111 110 116 0.24", "O 88 (InGaZn) 3.01 4.87 -4.43 -4.29 -4.57 0.79", "O 100 (In3Zn) 3.02 -2.20 -2.47 -2.31 -2.65 0.18", "O 111 (In3Zn) 3.06 2.98 2.62 2.45 2.73 0.44", "O 164 (In2Ga) 3.09 5.17 5.62 5.32 5.83 0.09", "Zn 61 (5 O) 3.12 -21.5 -19.4 -20.0 -19.9 0.53", "Zn 70 (5 O) 3.24 21.5 19.6 19.9 19.6 0.19", "O 107 (Ga2Zn) 3.49 -3.13 3.94 3.69 4.09 0.86", "Zn 69 (4 O) 3.56 13.3 14.3 14.5 14.4 0.16"]}, "run_times": ["r²SCAN ground state, with core levels and field gradients, in VASP, 2 runs (170 to 171 atoms): 644 to 917 s each on 16 vCPUs (AMD EPYC, Intel Xeon).", "LAK ground state, with core levels and field gradients, in VASP (170 atoms): 827 s on 16 vCPUs (AMD EPYC).", "HSE06 ground state, with core levels and field gradients, in VASP (170 atoms): 3,246 s on 16 vCPUs (Intel Xeon)."]}